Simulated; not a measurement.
{"property": "XPS core-level shifts at a defect", "host": "orthorhombic Si₂N₂O", "formula": "Si2N2O", "space_group": "Cmc2_1", "defect": "Al on a site of Si next to a vacancy of N", "symbol": "Al_Si–v_N(0)", "charge": 0, "series": ["Core-level shifts of Al in orthorhombic Si₂N₂O", "Core-level shifts of the host's atoms around a guest on a site of Si next to a vacancy of N in orthorhombic Si₂N₂O"], "method": "Every value is calculated by DFT, and not measured, in the plane-wave PAW program VASP 6.6.1. The cell has 160 sites, on a lattice from r²SCAN in our DFT code, with one mean-value k-point, a cutoff of 410 eV and the PAW files Al_GW, N, O and Si_GW. The start is the lowest state of this charge in an earlier search of many sites, shapes and spins, in r²SCAN and HSE06. Its relaxation is in the meta-GGA r²SCAN, as a closed shell. That state's bonds, charges and core levels are used to choose at most three atoms, within 5.5 Å of the defect. On that structure, r²SCAN, the screened hybrid HSE06 and the GGA PBEsol give each one's binding energy as the difference of two total energies (ΔSCF), without and with a whole core hole. Its electron leaves the cell, the valence electrons relax, and the atoms and the other core electrons are held. The hole has no spin, and there is no spin–orbit coupling. Such an energy holds a constant of the PAW file, so only its shift is given, from a reference in the same supercell. Our own code aligns each cell with the perfect one by its far atoms' core levels, and takes out the potential of a charged defect's images, as Kumagai and Oba's point charges (Phys. Rev. B 89, 195205) in the crystal's calculated static permittivity. Bader charges are from critic2, with the smooth valence density summed in the whole density's basins, so they can differ from all-electron ones. The warm-ups start from neutral atoms' density, which in a charged cell draws a harmless warning from VASP's mixer (BRMIX).", "definitions": "A positive shift is to a higher binding energy. It's that between two peaks of one sample, with one Fermi level, in the limit of few defects. A defect that moves the Fermi level also moves all the peaks together, which isn't counted. A charged defect's own potential is counted, with no screening by free carriers or by a nearby defect of the other sign. The initial-state part is from the Kohn–Sham core level in the ground state, and the screening part is the rest, which is negative where the electrons screen the hole better than at the reference. The final state is the one that an SCF with a closed shell reached, and there are no satellites, widths or intensities. Few atoms lie beside a dilute defect, so a shift doesn't show that its peak could be seen. A small v is a vacancy.", "lab_check": "This method missed its lab check, whose mark was a mean miss of 25%. On 36 shifts of a host's atom with one or two known bonds changed, r²SCAN's mean miss was 0.63 eV, or 56% of the measured shifts' mean size (59% in HSE06 and 52% in PBEsol). Of the 34 that were measured at 0.3 eV or more, it gave 33 the right sign and 1 almost no shift, but it gave the smaller shift of Si–H in silicon the wrong sign. All are lines of O, C, Si, Ge or As, so no metal's line was checked, and none was measured at a lone defect in a bulk crystal. They are of the same bond at a surface, at an interface or in a film, where its strain, screening and charge differ. Our shift was too large in 13 of the 14 where our defect was charged (mostly O–H), and too small in 15 of the 22 where it was neutral. On 6 shifts between two forms of a guest, mostly in heavily doped or implanted samples, r²SCAN's mean miss was 2.55 eV (89%), with every sign right. Most of that miss is from two shifts in SiO₂ between forms of opposite charge, which it made about 2.5 times too large.", "known_error": "In our tests in r²SCAN, a cell about twice as large moved 35 shifts at 16 charged defects by a mean 0.02 eV (1.5% of their mean size) and at most 0.08, and 12 shifts at 6 neutral ones by a mean 0.04 eV (6%) and at most 0.15, at a deep defect in silicon. A cutoff of 600 eV with harder PAW files for the light elements moved 20 shifts by a mean 0.01 eV (0.7%). Like atoms' core levels in the perfect cells differ by up to 0.04 eV, and mostly by under 0.01, so a shift of under 0.1 eV means little. Searching 61 defects again, with three times the random moves, found a lower state at 7 of their 183 stable charges (4%).", "notes": ["In our tests on a few gas molecules, the frozen core of this PAW file for Al put two Al 2p shifts a mean 0.15 eV (12%) off all-electron ΔSCF's in PySCF."], "lines": [{"line": "Al 2p", "atom": "Al1", "which": "the defect's own Al", "neighbours_in_r²SCAN": "1 O at 1.67 Å and 2 N at 1.78 Å", "Bader_charge_in_r²SCAN_e": 2.39, "against": "the line of Al_Si(-1) in the same crystal", "shift_eV": {"r²SCAN": 1.69, "HSE06": 1.78, "PBEsol": 1.62}, "agreement_between_methods": "The three methods agree on the sign. They span 0.16 eV, or 9% of their mean size.", "parts_in_r²SCAN_eV": {"initial_state": 1.84, "screening": -0.15}, "alignment_and_images_included_in_r²SCAN_eV": 0.51, "reference_sites_in_r²SCAN": [{"neighbours": "1 O at 1.72 Å and 3 N at 1.83 to 1.84 Å", "Bader_charge_e": 2.44}]}, {"line": "N 1s", "atom": "N6", "which": "the N whose bonds the defect changes most, or one of several such, which is on or near a site of its own, 1.8 Å from the nearest part of the defect", "neighbours_in_r²SCAN": "2 Si at 1.69 to 1.70 Å and 1 Al at 1.78 Å", "Bader_charge_in_r²SCAN_e": -2.32, "against": "the line of N in the perfect crystal", "shift_eV": {"r²SCAN": -0.61, "HSE06": -0.6, "PBEsol": -0.59}, "agreement_between_methods": "The three methods agree on the sign. They span 0.02 eV, or 3% of their mean size.", "parts_in_r²SCAN_eV": {"initial_state": -0.5, "screening": -0.11}, "alignment_and_images_included_in_r²SCAN_eV": -0.04, "reference_sites_in_r²SCAN": [{"neighbours": "3 Si at 1.72 to 1.73 Å", "Bader_charge_e": -2.31}]}, {"line": "O 1s", "atom": "O4", "which": "the O whose bonds the defect changes most, or one of several such, which is on or near a site of its own, 1.7 Å from the nearest part of the defect", "neighbours_in_r²SCAN": "1 Si at 1.61 Å and 1 Al at 1.67 Å", "Bader_charge_in_r²SCAN_e": -1.63, "against": "the line of O in the perfect crystal", "shift_eV": {"r²SCAN": -0.64, "HSE06": -0.64, "PBEsol": -0.63}, "agreement_between_methods": "The three methods agree on the sign. They span 0.01 eV, or 2% of their mean size.", "parts_in_r²SCAN_eV": {"initial_state": -0.53, "screening": -0.11}, "alignment_and_images_included_in_r²SCAN_eV": -0.04, "reference_sites_in_r²SCAN": [{"neighbours": "2 Si at 1.63 Å", "Bader_charge_e": -1.64}]}], "structure_in_r²SCAN": {"shape": "One Al lies on a 4-fold site of Si, with 1 O at 1.67 Å and 2 N at 1.78 Å. A 3-fold site of N is empty, 1.98 Å from the Al.", "largest_force_eV_per_Å": 0.02, "triplet_above_the_closed_shell_at_this_structure_and_k_point_eV": 3.97, "nearest_and_most_shifted_atoms": {"columns": "atom, x, y and z (Å from the defect's middle), Bader charge (e), and initial-state shift (eV; Al 2p, N 1s, O 1s and Si 2p) from its own site in the perfect crystal, or for one of the defect's own atoms from its reference", "rows": ["Al1 -0.223 -0.873 -0.413 +2.39 +1.84", "Si2 -0.057 1.051 1.962 +2.29 +0.46", "Si3 1.093 2.070 -0.247 +2.36 +0.52", "O4 -1.830 -0.910 0.043 -1.63 -0.53", "N5 0.922 -1.936 0.441 -2.32 -0.49", "N6 0.229 -0.497 -2.095 -2.32 -0.50", "O7 -1.654 1.344 2.108 -1.63 +0.22", "O8 2.673 1.716 -0.039 -1.64 +0.33", "N9 0.281 -0.459 2.768 -2.29 +0.24", "N10 0.717 2.234 -1.937 -2.29 +0.23", "N11 0.762 3.626 0.433 -2.29 +0.23", "N12 0.798 2.277 2.830 -2.30 +0.15", "Si13 1.171 -1.732 -2.791 +3.13 -0.18", "Si14 1.217 -3.425 -0.339 +3.13 -0.16", "Si15 -0.165 1.000 -2.777 +3.13 -0.19", "Si16 1.204 -1.761 2.093 +3.13 -0.23", "Si17 -3.368 -0.633 -0.324 +3.13 -0.34"]}, "references": {"Al_Si(-1)": "One Al lies on a 4-fold site of Si, with 1 O at 1.72 Å and 3 N at 1.83 to 1.84 Å."}, "primitive_cell_Å": ["0.0000 0.0000 4.8559", "4.4423 2.7505 0.0000", "-4.4423 2.7505 0.0000"], "supercell_matrix": [[-2, 2, 1], [-2, -2, -1], [0, -2, 1]], "nearest_image_Å": 13.5}, "run_times": ["r²SCAN relaxation in VASP, with core levels and a triplet's single point, 2 runs (159 to 160 atoms): 698 to 738 s each on 16 vCPUs (AMD EPYC).", "r²SCAN relaxation of the perfect cell in VASP, with core levels (160 atoms): 292 s on 16 vCPUs (AMD EPYC).", "r²SCAN single point in VASP, and its Bader charges in critic2, 3 runs (159 to 160 atoms): 240 to 393 s each on 16 vCPUs (AMD EPYC).", "r²SCAN single points without a core hole and with each, in VASP, from a semilocal warm-up, 4 runs (159 to 160 atoms): 330 to 922 s each on 16 vCPUs (AMD EPYC, Intel Xeon).", "HSE06 single point without a core hole, in VASP, from a semilocal warm-up, 3 runs (159 to 160 atoms): 838 to 1,185 s each on 16 vCPUs (AMD EPYC).", "HSE06 single point with a core hole, in VASP, from a semilocal warm-up, 6 runs (159 to 160 atoms): 564 to 859 s each on 16 vCPUs (AMD EPYC, Intel Xeon).", "PBEsol single points without a core hole and with each, in VASP, from a semilocal warm-up, 4 runs (159 to 160 atoms): 149 to 346 s each on 16 vCPUs (AMD EPYC).", "PBEsol single point without a core hole, in VASP, from a semilocal warm-up (160 atoms): 70 s on 16 vCPUs (AMD EPYC)."]}